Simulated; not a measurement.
{"formula": "Tb2Fe3Si5", "space_group": "P4/mnc", "property": "orbital make-up of the electronic states", "method": {"name": "r²SCAN, with Löwdin's projections of the states", "program": "our DFT code", "known_error": "In our tests on 61 crystals, our DFT code and VASP agreed within 0.05 eV on a centre and 1 point on a share nine times in ten, but another choice of orbitals often changes a share by 10 to 60% of itself, and typically moves a centre by 0.1 eV, or by 0.3 for an early metal's d and 0.7 for a metal's p."}, "notes": ["Our DFT code projects the states on free atoms' orbitals, made orthogonal by Löwdin's method, and our own script averages over energy, so counts and shares are approximate.", "A shell's centre is the mean energy of the middle 80% of its filled states, over all its element's atoms, and its marks are the means around their 10% and 90% points. Its count includes its share of the bonds, so a formally empty shell has one too.", "Energies are from the Fermi level, and states are counted down to −12 eV, or −17 for Tb 5d and Si 3p. A shell may have gaps between its marks, so its centre is a mean and needn't be a level. Weight in a distant band can pull a mark far out, and the centre too.", "Densities of states are of both spins, and are converged to about 5%, except beside narrow peaks and in dips. Those at the Fermi level are averaged over about 0.1 eV, so beside a steep edge they take in its tail.", "The rest of the states lies in shells that aren't named, such as most elements' outer s, or in no orbital, as between the atoms. Most metals' empty p shells aren't projected on, so their neighbours' counts and shares take in part of that weight.", "The d shell of Tb is wide enough to take in part of the neighbours' states, so its weight in the filled states and at the Fermi level can be too high.", "The remaining notes are on the crystal's structure and ground state.", "Tb is calculated as trivalent, with its 4f electrons held in the core, so their moment and levels are left out. Its PAW file is pslibrary's, regenerated with an added f projector that was set by agreement with VASP.", "r²SCAN puts the magnetic metals Cr, Fe and Co too low in energy beside many of their compounds, so one that has been made can seem unstable, most of all where that element is among its competing phases.", "r²SCAN can give a metal moments that are too large, or that the real one lacks, and can choose the wrong order."], "structure": {"cell": {"a": 10.313, "c": 5.511}, "sites": [["Tb", "8h", 0.0686, 0.2369, 0], ["Fe", "4d", 0, 0.5, 0.25], ["Fe", "8h", 0.3539, 0.624, 0], ["Si", "4e", 0, 0, 0.2764], ["Si", "8g", 0.1778, 0.6778, 0.25], ["Si", "8h", 0.1784, 0.4804, 0]], "relaxed_in": "r²SCAN", "starting_structure": "a calculated one from the Materials Project"}, "values": {"filled_shells": {"Tb 5d": {"electrons_per_atom": 2.5, "centre_eV": -3.11, "lower_mark_eV": -8.0, "upper_mark_eV": -0.7}, "Fe 3d": {"electrons_per_atom": 7.1, "centre_eV": -1.9, "lower_mark_eV": -4.1, "upper_mark_eV": -0.6}, "Si 3p": {"electrons_per_atom": 2.8, "centre_eV": -3.97, "lower_mark_eV": -8.3, "upper_mark_eV": -1.4}}, "states_at_the_fermi_level_per_eV_per_atom": 0.27, "mean_states_per_eV_per_atom_in_ranges_from_the_fermi_level": {"−1.5 to 0 eV": 0.82, "−0.3 to 0 eV": 0.31, "0 to 0.3 eV": 0.32, "0 to 1.5 eV": 0.46}, "shares_at_the_fermi_level_percent": {"Fe 3d": 60, "Si 3p": 18, "Tb 5d": 16, "the rest": 7}, "states_at_the_fermi_level_per_eV_per_atom_of_its_element": {"Tb 5d": 0.22, "Fe 3d": 0.53, "Si 3p": 0.095}}, "ground_state": {"method": "r²SCAN", "program": "our DFT code", "energy_above_hull_meV_per_atom": 6, "magnetic_order_without_4f_moments": "antiferromagnetic"}, "notes_on_the_results": {"notes": ["Within 1.5 eV of the Fermi level the density of states, per eV and atom and averaged over about 0.1 eV, is highest (1.20) at −1.30 eV. Within 1.5 eV of the Fermi level it is lowest (0.27) at +0.05 eV."]}, "run_times": {"this_property": ["Our DFT code, r²SCAN single point with density of states (80 atoms, 63 k-points, 300-point k-mesh for the density of states, spin-polarised): 17 min on 16 vCPUs (AMD EPYC)."]}}